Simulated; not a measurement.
{"molecule": "WCl5(NHMe2)", "what": "The cross section and rate for the ionisation of pentachloro(dimethylamine)tungsten by electrons, with its polarisability, in the gas", "formula": "C2H7Cl5NW", "ligands": {"NHMe2": "dimethylamine"}, "about": "Each species is calculated as one molecule in vacuum, in its lowest form found. Molecules are chosen to fill series, and some have never been made.", "series": ["The ions of MCl5(NHMe2), in the gas", "The ions of WCl5L (L neutral), in the gas"], "method": {"structure": "The lowest form found of the neutral, a doublet, from starts that the learned potential OrbMol-v2 proposed. It was relaxed in ωB97X-D3(BJ), in PySCF.", "cross_section": "The binary-encounter-Bethe (BEB) model of Kim and Rudd (Phys. Rev. A 50, 3954), a formula with no fitted constant, on the binding and kinetic energies of Hartree–Fock orbitals from PySCF 2.15.1. Those are in def2-TZVP. The level with the largest share (87%) of the orbital that ωB97X-D3(BJ)'s ion lacks is moved to ωB97M-V's vertical ionisation energy, as is any that lies above that, and the others keep Hartree–Fock's energies, which are often too deep. The rates depend strongly on those levels, so they're rougher than the peak. It's the total over all the ions that a collision gives, but leaves out excitation followed by autoionisation. Orbitals of like energies are listed together. Atoms beyond Ne have that basis uncontracted, and SBKJC core potentials, after Huo and Kim (Chem. Phys. Lett. 319, 576). Ionisation from those cores is left out.", "on_G₀W₀'s_levels": "The same sum, on ωB97X-D3(BJ)'s orbitals in that basis, with their binding energies from PySCF's G₀W₀ (density-fitted, by analytic continuation), and with no level moved. Each estimates a band of the photoelectron spectrum, without spin–orbit coupling, though beyond about 20 eV a real band often breaks up into satellites. Levels that DFT puts deeper than 40 eV only keep DFT's energies, and are marked so. A level's make-up is Löwdin's, in the free atoms' orbitals. Each spin has levels of its own, which only roughly stand for the ion's multiplets.", "dipole_and_polarisability": "ωB97M-V without its VV10 term, in PySCF, with all electrons in x2c-TZVPPall and diffuse functions. The polarisability is the electronic part alone, from the dipole in small static fields."}, "checks_against_measurements": ["On 1 measured peak cross section of a transition metal's compound, BEB on Hartree–Fock's levels is off by 0.30 Å² (2.0%), but that is too few to judge. BEB on G₀W₀'s levels is off by 9.7%.", "The rates, and the cross sections away from the peak, aren't checked.", "On 23 measured first photoelectron bands of transition metals' compounds (mostly closed shells), G₀W₀ is off by a mean of 0.25 eV (2.6%) and at most 0.7 eV, which passes the limit of 5% that was set beforehand. Their deeper levels aren't checked.", "On 16 measured polarisabilities (of hydrides, halides, three metallocenes and OsO4), ωB97M-V is off by a mean of 0.31 Å³ (3.6%), which passes the limit of 6% that was set beforehand, as do its trends. It had no case like this one, so this counts as unchecked."], "doubts": ["Some of these results are doubtful; see the notes after them."], "vertical_ionisation_energy_eV": {"ωB97M-V": 8.42, "PBE0-D3(BJ)": 8.07, "r²SCAN-D4": 7.79, "B2GP-PLYP-D3(BJ)": 7.86}, "Hartree–Fock_orbitals_[binding_eV,kinetic_eV,electrons]": [[10.8, 40.9, 1, "moved to the ionisation energy"], [11.6, 25.8, 3], [12.1, 25.0, 5], [12.3, 26.0, 3], [12.6, 25.6, 1], [12.6, 30.5, 2], [13.7, 29.4, 1], [13.8, 26.0, 3], [14.1, 22.3, 1], [14.2, 26.1, 2], [14.5, 23.3, 2], [14.9, 22.9, 2], [15.3, 30.4, 3], [15.3, 32.8, 1], [15.5, 26.3, 1], [15.8, 30.4, 2], [15.9, 28.1, 2], [16.4, 26.9, 4], [17.9, 34.5, 2], [18.9, 29.1, 2], [20.1, 32.0, 2], [25.1, 37.6, 2], [27.2, 37.1, 2], [29.1, 15.8, 4], [29.6, 15.9, 4], [30.4, 14.7, 2], [35.0, 47.1, 2], [56.7, 50.6, 2], [58.2, 50.4, 2], [59.2, 50.2, 2], [98.7, 37.0, 2], [307.3, 435.9, 4], [426.0, 601.9, 2]], "BEB_cross_section_Å²": {"10 eV": 0.136, "12 eV": 0.369, "15 eV": 2.68, "20 eV": 8.76, "30 eV": 17.5, "50 eV": 24.9, "70 eV": 26.4, "100 eV": 25.7, "200 eV": 20.3, "500 eV": 11.8, "1000 eV": 7.16}, "its_peak": {"eV": 74, "Å²": 26.4}, "BEB_rate_coefficient_for_Maxwellian_electrons_m³_per_s": {"kT = 2 eV": {"value": 4.4e-16, "with_the_methods'_highest_and_lowest_ionisation_energies": [4.4e-16, 5.2e-16]}, "kT = 3 eV": {"value": 4.1e-15, "with_the_methods'_highest_and_lowest_ionisation_energies": [4.1e-15, 4.4e-15]}, "kT = 5 eV": {"value": 3e-14, "with_the_methods'_highest_and_lowest_ionisation_energies": [3e-14, 3.1e-14]}, "kT = 10 eV": {"value": 1.7e-13, "with_the_methods'_highest_and_lowest_ionisation_energies": [1.7e-13, 1.7e-13]}}, "on_G₀W₀'s_levels": {"G₀W₀_levels_[binding_eV,kinetic_eV,electrons,make-up]": [[8.3, 43.9, 1, "51% W 5d, 47% Cl 3p"], [10.6, 26.2, 3, "99% Cl 3p"], [11.0, 25.5, 4, "96% Cl 3p"], [11.3, 26.3, 4, "96% Cl 3p"], [11.4, 28.6, 2, "82% Cl 3p"], [11.5, 31.9, 1, "69% Cl 3p"], [12.5, 24.7, 2, "90% Cl 3p"], [12.5, 29.4, 2, "58% Cl 3p"], [12.8, 22.7, 1, "81% Cl 3p"], [12.9, 26.0, 2, "92% Cl 3p"], [13.2, 25.3, 2, "66% Cl 3p, 22% W 5d"], [13.5, 29.0, 1, "40% Cl 3p, 26% W 5d"], [13.6, 25.2, 2, "56% Cl 3p, 22% W 5d"], [14.0, 28.5, 4, "53% Cl 3p"], [14.0, 31.7, 2, "34% C 2p, 24% Cl 3p"], [14.6, 28.6, 1, "32% C 2p, 25% H 1s"], [14.7, 26.6, 3, "56% Cl 3p"], [15.1, 27.7, 2, "54% C 2p, 32% H 1s"], [16.5, 35.5, 2, "42% C 2p, 30% N 2p"], [17.2, 29.1, 2, "40% C 2p, 27% N 2p"], [18.3, 32.6, 2, "36% N 2p, 31% C 2p"], [22.4, 38.4, 2, "35% H 1s, 28% C 2s"], [24.0, 38.2, 2, "47% C 2s, 29% H 1s"], [24.3, 16.0, 4, "91% Cl 3s"], [24.7, 16.0, 4, "92% Cl 3s"], [25.4, 14.8, 2, "80% Cl 3s"], [30.0, 47.8, 2, "48% N 2s"], [51.8, 50.3, 5, "98% W 5p", "DFT's"], [52.5, 50.2, 1, "98% W 5p", "DFT's"], [87.9, 37.4, 2, "98% W 5s", "DFT's"], [281.2, 435.5, 4, "99% C 1s", "DFT's"], [394.6, 601.4, 2, "100% N 1s", "DFT's"]], "BEB_cross_section_Å²": {"10 eV": 0.149, "12 eV": 1.06, "15 eV": 4.86, "20 eV": 12.4, "30 eV": 22.4, "50 eV": 30.1, "70 eV": 31.4, "100 eV": 30.1, "200 eV": 23.3, "500 eV": 13.4, "1000 eV": 8.08}, "its_peak": {"eV": 70, "Å²": 31.4}, "BEB_rate_coefficient_for_Maxwellian_electrons_m³_per_s": {"kT = 2 eV": 7.6e-16, "kT = 3 eV": 6.5e-15, "kT = 5 eV": 4.3e-14, "kT = 10 eV": 2.2e-13}, "agreement": "Its first level, at 8.26 eV, is 1% below ωB97M-V's vertical ionisation energy without its spin–orbit shift. Its peak is 19% above that on Hartree–Fock's levels, and its rate at kT = 3 eV is 58% above theirs."}, "in_ωB97M-V": {"dipole_moment_D": 5.55, "mean_polarisability_Å³": 23.2}, "atoms_in_ωB97X-D3(BJ)_Å": "W 0.000 0.000 0.000; Cl 1.674 -1.451 0.431; Cl -1.301 -1.698 -0.891; Cl 0.549 0.630 -2.109; Cl 1.219 1.773 0.879; Cl -1.081 -0.251 2.014; C -1.427 2.758 -1.045; N -1.679 1.562 -0.210; C -3.017 1.002 -0.506; H -1.479 2.478 -2.103; H -0.430 3.157 -0.825; H -2.189 3.525 -0.836; H -1.692 1.882 0.756; H -3.240 0.188 0.194; H -3.784 1.788 -0.423; H -3.014 0.596 -1.525", "notes_on_the_results": {"doubts": ["ωB97M-V lies 0.35 eV outside the other functionals' range for the vertical ionisation energy, so the main value is unsure. In smaller compounds of transition metals where it did so, CCSD(T) usually lay towards the others."]}, "run_times": ["ωB97X-D3(BJ) relaxations of a neutral species, with its vibrations, and its single points in four functionals and with spin–orbit coupling, and its ions at that structure, its Hartree–Fock orbitals and its dipole in small fields, in PySCF (16 atoms): 2,688 s on 16 vCPUs (AMD EPYC).", "ωB97X-D3(BJ) single points of a neutral and its cation, with the neutral's Hartree–Fock orbitals and G0W0 levels, in PySCF (16 atoms): 727 s on 16 vCPUs (AMD EPYC)."]}